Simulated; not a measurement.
{"formula": "Tc2SbO6", "space_group": "C2/c", "property": "band gap", "method": {"name": "HSE06, without phonons or spin–orbit coupling", "program": "dft", "known_error": "In our one test on a magnet of a 4d or 5d metal HSE06's gap was about 2 eV wider than the measured one, and in 44 magnetic insulators of 3d metals it missed by 0.7 eV on average."}, "notes": ["Whether the gap is direct is judged in the zone of the magnetic cell, which is twice as large as the crystal's primitive cell and folds its bands.", "HSE06 with spin–orbit coupling isn't set up here for magnets.", "Spin–orbit coupling, which is left out, may change this gap.", "An atomic sphere holds only a third to three quarters of a 4d or 5d ion's spin.", "The remaining notes are on the crystal's structure and ground state.", "Without a U, r²SCAN can turn an insulating oxide or halide with moments into a metal.", "r²SCAN can give a metal moments that are too large, or that the real one lacks, and can choose the wrong order."], "caution": "Some of these results are doubtful; see the notes after them.", "structure": {"cell": {"a": 16.215, "b": 4.876, "c": 5.472, "beta": 90.47}, "sites": [["Tc", "8f", 0.1803, 0.2309, 0.3893], ["Sb", "4e", 0, 0.6967, 0.25], ["O", "8f", 0.0689, 0.4128, 0.4236], ["O", "8f", 0.1397, 0.0294, 0.1143], ["O", "8f", 0.2162, 0.4723, 0.6658]], "relaxed_in": "r²SCAN", "starting_structure": "a guess, made by putting other elements into another crystal's structure, and relaxing or resizing it with learned potentials"}, "values": {"band_gap_eV": 0.58, "gap_type": "indirect", "least_direct_gap_eV": 0.62, "band_gap_with_spin_orbit_eV": null, "sizes_of_the_largest_moments_within_atomic_spheres_μB": {"Tc": 1.14}}, "ground_state": {"method": "r²SCAN", "program": "dft", "energy_above_hull_meV_per_atom": 38, "band_gap_eV": 0.0, "band_gap_with_spin_orbit_eV": 0.0, "magnetic_order": "antiferromagnetic"}, "notes_on_the_results": {"notes": ["HSE06 can hold up moments and open a false gap in a compound of a 4d or 5d metal that is really a metal, as many ruthenates and molybdates are.", "The structure was relaxed as a metal's, since r²SCAN leaves it no gap.", "The remaining notes are on the crystal's structure and ground state.", "In its magnetic order, a distortion shifts atoms by up to 0.02 Å, which is averaged out in the structure that is given."]}, "run_times": {"this_property": ["HSE06 single point with band energies, 6 runs (36 atoms, 48 k-points, spin-polarised): from 2.5 min to 3.5 min (both of those: bands at 9 k-points) on 32 vCPUs (Intel Xeon), summing to 17 min.", "PBEsol+U single point, 6 runs (36 atoms, 8 k-points, spin-polarised): 14 to 22 s each on 4 vCPUs (Intel Xeon), summing to 1.8 min.", "PBEsol+U search for the lowest filling of the orbitals (36 atoms, 8 k-points, spin-polarised, light settings): 2.7 min on 4 vCPUs (Intel Xeon).", "Together these used 9.1 vCPU-hours."]}}